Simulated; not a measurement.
{"formula": "GeAs4Te7", "space_group": "P-3m1", "property": "pair of antisites", "of": {"defect": "As and Ge on each other's sites", "charge": 0}, "method": {"name": "r²SCAN+rVV10 supercell, relaxed in a fixed cell", "program": "dft", "known_error": "It wasn't checked against measurement; in seven tests a larger cell changed it by up to 0.34 eV, and may change it by more where the two atoms aren't neighbours or leave their sites."}, "notes": ["Two nearby atoms of unlike elements, from among As, Ge and Te, were exchanged in a supercell of 84 atoms that repeats every 10.8 Å, and all atoms were relaxed in the fixed cell.", "Only the neutral defect was calculated, though in a crystal with a gap a charged one may cost less.", "An element's sites are numbered in the order in which the structure lists them.", "The values leave out spin–orbit coupling.", "The remaining notes are on the crystal's structure and ground state.", "The ground state's two gaps alone don't show whether spin–orbit coupling has inverted the bands.", "With spin–orbit coupling a gap in r²SCAN+rVV10 is usually too narrow, unless the bands are inverted, so it needn't be nearer the real one than the gap without."], "caution": "The crystal's structure or ground state is in some doubt; see the notes after the results.", "values": {"energy_to_exchange_two_nearby_atoms_eV": 0.08}, "structure": {"cell": {"a": 4.076, "c": 23.176}, "sites": [["Ge", "1a", 0, 0, 0], ["As", "2d", "1/3", "2/3", 0.1556], ["As", "2d", "1/3", "2/3", 0.421], ["Te", "1b", 0, 0, 0.5], ["Te", "2c", 0, 0, 0.223], ["Te", "2d", "1/3", "2/3", 0.6472], ["Te", "2d", "1/3", "2/3", 0.9247]], "relaxed_in": "r²SCAN+rVV10", "starting_structure": "a calculated one from the Materials Project"}, "ground_state": {"method": "r²SCAN+rVV10", "program": "dft", "energy_above_hull_meV_per_atom": 21, "magnetic_order": "none"}, "notes_on_the_results": {"notes": ["The cheapest pair is As1–Ge (4.31 Å), whose exchange takes 0.08 eV.", "The mean distance to the atoms that were nearest to each site goes from 2.91 to 2.95 Å with Ge on As1's site (6 Te, which end at 2.80 to 3.09 Å) and from 2.93 to 2.92 Å with As on Ge's site (6 Te, which end at 2.72 to 3.11 Å).", "The crystal's gap in r²SCAN+rVV10 is 0.32 eV, and the swap leaves no level deep in it, and no free electrons or holes.", "The swap is set against the supercell relaxed without it, which lies 0.11 eV under the undistorted crystal. A learned potential (PET-OMat) gave DFT its first guesses, and found no other low minimum by pushing the atoms around this pair, leaving aside any in which it goes back. Also relaxed: As2–Te3 (2.84 Å), 0.47 eV higher; As1–Te2 (2.83 Å), 0.47 eV higher; As1–Te3 (5.14 Å), 0.58 eV higher; As1–Te4 (3.00 Å), 0.59 eV higher; As2–Te2 (5.16 Å), 0.61 eV higher. Further pairs were relaxed only with that potential, which puts As2–Te1 (2.98 Å), Ge–Te2 (5.17 Å) and Ge–Te4 (2.93 Å) higher, though it can misrank them.", "The remaining notes are on the crystal's structure and ground state.", "In r²SCAN+rVV10, a gap as narrow as this crystal's is often half the real one, or less."]}, "run_times": {"this_property": ["The learned potential PET-OMat, relaxations of a supercell with an antisite pair (84 atoms, 9 defect positions): 33 s on 16 vCPUs (Intel Xeon).", "r²SCAN+rVV10 relaxation in a fixed cell, 7 runs (84 atoms, 9 k-points): from 4.4 min (8 steps) to 9.7 min (15 steps) on 16 vCPUs (AMD EPYC), summing to 48 min.", "r²SCAN+rVV10 single point, 15 runs: from 28 s (12 atoms, 168 k-points) to 3.8 min (84 atoms, 9 k-points, spin-polarised) on 16 vCPUs (AMD EPYC), summing to 46 min.", "r²SCAN+rVV10 single point (12 atoms, 63 k-points): 17 s on 4 vCPUs (AMD EPYC).", "Together these used 25 vCPU-hours.", "Its runs, timed or not, include those on the perfect crystal."]}}